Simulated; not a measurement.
{"formula": "MnPt", "space_group": "P4/mmm", "property": "surface energy and work function", "of": {"face": "(0 0 1)", "terminations": ["Mn, with Pt at 1.83 Å beneath it as cut", "Pt, with Mn at 1.83 Å beneath it as cut"]}, "method": {"name": "r²SCAN on a slab", "program": "dft", "known_error": "In our r²SCAN tests on four faces of Fe and Ni, work functions were 0.25 to 1.0 eV too low, and Fe's mean surface energy matched measurement; other magnets' are untested."}, "notes": ["The slab was started in the crystal's magnetic order, and no other was tried at the face.", "The surface stress is rough: in our test on one face of a metal, it went from 0.8 to 1.9 N/m with the mesh and the thickness.", "The moments are sizes, for each element's outermost atoms, however deep those lie. Each is within a sphere whose radius is about 0.4 of its atom's shortest bond, so a change in that bond at the face changes the value by that alone.", "The cut breaks 49.8 Mn–Pt (2.71 Å) bonds per nm², for the two new faces together.", "The slab's two sides differ, so its energy and stress are their means, and any pair of numbers is in the order of the terminations.", "The slab is bare and stoichiometric. A learned potential (PET-OMat) chose its cut and starting positions, from which r²SCAN relaxed it, with its middle held. A reconstruction may have been missed, and no other thickness was tried.", "The values leave out spin–orbit coupling.", "The remaining notes are on the crystal's structure and ground state.", "r²SCAN can give a metal moments that are too large, or that the real one lacks, and can choose the wrong order.", "r²SCAN's large moments on Mn made several metals' volumes over 5% too large in our tests."], "values": {"mean_surface_energy_J_per_m2": 2.28, "work_function_eV": [4.36, 5.14], "mean_tensile_surface_stress_averaged_over_directions_N_per_m": 1.8, "outer_atoms_move_out_from_slab_middle_A": [{"Mn": -0.02}, {"Pt": -0.07}], "moment_within_spheres_of_topmost_atoms_μB": [{"Mn": 4.23}, {"Mn": 3.96}], "their_moment_within_spheres_in_the_crystal_μB": [{"Mn": 4.04}, {"Mn": 4.04}]}, "structure": {"cell": {"a": 2.834, "c": 3.659}, "sites": [["Mn", "1a", 0, 0, 0], ["Pt", "1d", 0.5, 0.5, 0.5]], "relaxed_in": "r²SCAN", "starting_structure": "a measured one from the Crystallography Open Database", "slab": {"atoms": 12, "thickness_A": 11.0, "surface_cell": {"a": 4.01, "b": 4.01, "gamma": 90.0}}}, "ground_state": {"method": "r²SCAN", "program": "dft", "energy_above_hull_meV_per_atom": 0, "magnetic_order": "antiferromagnetic"}, "notes_on_the_results": {"notes": ["Another cut of this face gives 2.3 J/m²."]}, "run_times": {"this_property": ["The learned potential PET-OMat, screening and relaxations of candidate slabs, 3 runs (at most 96 atoms): from 26 s (1 face) to 1.8 min (12 faces) on 16 vCPUs, summing to 2.7 min.", "r²SCAN relaxation in a fixed cell, 5 runs (spin-polarised, cell with vacuum): from 78 s (12 atoms, 81 k-points, 3 steps) to 5.4 min (32 atoms, 35 k-points, 5 steps) on 16 vCPUs (AMD EPYC), summing to 15 min.", "r²SCAN single point, 7 runs (spin-polarised): from 29 s (12 atoms, 196 k-points, cell with vacuum) to 4.1 min (32 atoms, 80 k-points, cell with vacuum) on 16 vCPUs (AMD EPYC), summing to 13 min.", "r²SCAN single point, 3 runs (4 atoms, spin-polarised): from 29 s (3,528 k-points) to 66 s (3,450 k-points) on 4 vCPUs (AMD EPYC), summing to 2.5 min.", "Together these used 8.2 vCPU-hours.", "These runs were for 5 cuts of its faces together."]}}